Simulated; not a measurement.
{"material": "amorphous SiO₂/largely crystalline HfO₂ with an oxide layer of 50% Tc and 50% Yb", "family": "dipole layers between amorphous silica and largely crystalline hafnia", "design": {"dopant": "Tc", "codopant": "Yb", "share": 50}, "added_cations_1e14_per_cm2": {"Tc": 3.63, "Yb": 3.63}, "method": "Learned potentials made this structure. NEP89 quenched the two films, and PET-MAD relaxed them, and then, with every mass set to 25 u, melted the middle of the stack at 5000 K, held it at 3200 K for 4.5 ps, cooled it to 1400 K in 9 ps and then to 100 K, and relaxed it. r²SCAN in VASP at 420 eV (PAW, Γ point, dipole correction) then relaxed it for up to 12 steps, towards 0.12 eV/Å. Atoms tagged 0 stayed where the potentials put them, and those tagged 2 moved as one body. A threshold shift is the vacuum step of a blank, which is the same stack with a layer of HfO₂, less this stack's. The learned potential is poor for open 4f shells, so it melted Lu in place of Yb, and only the DFT relaxation tells the two apart. There Yb is trivalent, with its 4f electrons held in the core, so their levels are left out of the gap. In trials with Tc alone, no chain of bonds joined the silica to the hafnia in 8 of 11 cells. The shift of such a cell is that of two separate faces with the oxide between them, and not of a bonded gate stack. Our DFT code has no PAW file of Eu, Gd or Yb with 4f in the core, so VASP calculated these cells. The undoped ones are our DFT code's.", "check_against_measurements": "This method missed its check: for six elements, differences between mean shifts were 0.32 V off, where 0.25 was allowed and predicting no change gives 0.44. That supports a large change's direction, and not its size. The other quantities are unchecked. No measured shift was compared for Tc. No measured shift was compared for Yb.", "limits": "There is no silicon channel, gate metal or fixed charge, and the layer was put at the interface by hand. The potentials have no explicit long-range electrostatics. PET-MAD's energies favour large dipoles more than r²SCAN's do, so it probably exaggerates differences between layers. The slab's free faces can set its gap. The melt's height is fixed by an assumed volume for each oxide, which the added thickness mostly repeats.", "note": "This is one small glass. Its step scatters from glass to glass by 0.6 to 1.2 V, depending on the layer, so only the mean of many is a prediction. A state's shares are of its weight inside VASP's PAW spheres, and another division would give other shares.", "zero_of_the_shifts": "The blank only adds HfO₂ to HfO₂, which should shift nothing, yet its vacuum step lies 0.26 ± 0.05 V from that of the stack with no layer, for an unknown cause. So the zero of these shifts is unsure by about that much, and those from the blank were mostly more negative than the measured ones.", "r2SCAN": {"vacuum_step_hafnia_less_silica_eV": -0.312, "slab_gap_eV": 0.982, "highest_filled_state_shares": {"Si": 0.0, "O": 0.92, "Hf": 0.08, "Yb": 0.0, "Tc": 0.0}, "lowest_empty_state_shares": {"Si": 0.01, "O": 0.41, "Hf": 0.0, "Yb": 0.0, "Tc": 0.58}, "threshold_shift_V": -0.309, "largest_force_left_eV_per_angstrom": 0.389, "dopants": {"Tc": {"effective_coordination_number": 3.92, "oxygen_bond_angstrom": 1.712, "share_of_its_oxygens_on_Si": 0.12, "share_of_its_oxygens_on_Hf": 0.25}, "Yb": {"effective_coordination_number": 5.08, "oxygen_bond_angstrom": 2.218, "share_of_its_oxygens_on_Si": 0.63, "share_of_its_oxygens_on_Hf": 0.26}}, "Si_O_Si_bridges": 40, "oxygens_on_one_Si": 16, "O_O_bonds": 0}, "structure_from_the_learned_potentials": {"cell_angstrom": [10.5, 10.5, 31.0], "elements": "Si O O Si Si O O O O Si O O O Si O Si O Si O O O O Si O Si Si Si Si O O Si O O O Si Si Si Si O O O O Si O O O Si O O O O O O O O Si O O O O O O O O O Si O Si O Si O Si O O O Hf O O Hf O Hf Hf Hf O O Hf Hf O Hf O O O Hf O Hf O O O O O Hf Hf O O Hf O Hf O O O O O O Hf Hf O O Hf O O O O O Hf O Hf O O O Hf O Hf O O O Hf Hf O O Hf O O O O O O O O O Yb O Tc O Yb O O O O O O O O O Yb Tc Tc Tc O O O O Yb", "tags": "0111101011101010110111000111001100110100100001010011111111011110001000012122112121212112222112111121222122111121111221221211222222122112121121211111111111111111111111111111", "positions_angstrom": [[6.169, 8.598, 8.568], [0.516, 10.424, 11.94], [9.685, 3.23, 9.576], [9.671, 10.067, 11.116], [9.726, 3.811, 18.467], [3.147, 6.063, 6.809], [2.302, 4.865, 11.082], [7.966, 6.501, 6.065], [5.566, 7.998, 9.973], [6.936, 9.904, 12.848], [0.309, 4.373, 17.376], [3.481, 0.656, 8.228], [8.128, 4.248, 11.375], [1.668, 5.991, 7.499], [6.321, 8.46, 12.449], [1.436, 3.488, 6.2], [4.928, 0.607, 15.586], [1.373, 10.299, 13.343], [7.749, 8.847, 8.759], [2.028, 3.762, 13.715], [4.944, 1.322, 10.226], [1.659, 7.239, 11.668], [9.06, 3.06, 6.545], [9.16, 4.525, 7.19], [2.323, 1.757, 8.416], [9.708, 4.14, 10.891], [6.496, 4.351, 11.605], [1.435, 6.139, 10.521], [2.502, 4.258, 5.187], [5.231, 5.897, 5.409], [8.772, 7.831, 9.499], [8.724, 2.738, 17.784], [0.892, 1.212, 8.938], [1.892, 6.64, 8.979], [6.429, 7.407, 11.227], [1.92, 3.676, 12.141], [6.396, 6.218, 6.553], [2.156, 7.252, 13.269], [6.425, 4.864, 7.49], [9.197, 1.808, 7.579], [5.283, 3.086, 17.43], [5.918, 7.503, 7.408], [6.14, 3.351, 6.913], [2.119, 2.193, 6.864], [5.834, 2.175, 7.983], [3.071, 2.936, 9.283], [3.899, 4.96, 5.836], [3.667, 6.716, 13.421], [10.445, 3.09, 5.605], [4.702, 3.563, 6.164], [2.48, 0.884, 13.61], [3.317, 2.728, 11.805], [10.373, 5.596, 10.559], [0.314, 3.365, 11.852], [4.46, 3.559, 14.969], [4.227, 2.783, 10.424], [5.464, 3.844, 10.421], [9.171, 0.716, 10.092], [7.493, 2.953, 6.03], [5.957, 3.713, 12.966], [7.936, 7.146, 10.708], [9.92, 8.717, 10.228], [7.042, 6.51, 14.587], [9.209, 6.753, 8.397], [0.376, 6.528, 6.578], [5.028, 0.92, 8.647], [8.4, 9.983, 12.127], [9.854, 1.72, 9.061], [5.696, 10.062, 8.147], [9.309, 6.097, 6.948], [1.32, 4.409, 7.56], [4.406, 4.057, 16.504], [7.363, 10.24, 23.996], [3.079, 6.375, 18.558], [2.109, 2.504, 25.761], [5.614, 3.876, 24.286], [6.035, 5.946, 11.831], [2.043, 8.875, 21.917], [3.865, 6.46, 25.389], [0.051, 8.386, 20.176], [2.113, 3.874, 24.288], [4.342, 7.282, 21.856], [9.112, 9.126, 24.288], [4.356, 8.229, 19.984], [5.616, 5.314, 25.812], [7.465, 8.166, 21.616], [1.994, 7.54, 20.036], [7.362, 7.714, 23.804], [0.365, 6.461, 25.389], [0.36, 7.713, 23.804], [9.113, 7.756, 25.762], [5.561, 8.963, 22.153], [0.356, 9.951, 21.518], [5.615, 0.064, 25.811], [2.031, 4.655, 18.741], [2.8, 4.173, 16.864], [6.143, 5.172, 19.354], [9.53, 1.11, 21.891], [2.11, 7.754, 25.764], [2.981, 9.253, 16.151], [2.112, 9.125, 24.29], [7.365, 6.461, 25.388], [3.858, 7.713, 23.805], [6.465, 0.512, 18.542], [0.363, 1.212, 25.386], [0.363, 10.239, 23.998], [0.377, 2.701, 21.61], [8.777, 4.94, 19.164], [4.593, 1.079, 20.953], [0.672, 6.14, 19.37], [0.359, 2.463, 23.802], [0.305, 3.331, 19.633], [8.57, 6.449, 21.162], [7.689, 1.692, 21.881], [7.204, 4.847, 20.943], [9.113, 0.064, 25.812], [3.856, 2.463, 23.803], [5.457, 10.105, 20.075], [0.365, 4.99, 23.999], [2.114, 0.063, 25.812], [1.522, 1.128, 21.342], [5.61, 2.506, 25.757], [8.904, 3.612, 22.087], [6.854, 2.372, 18.361], [2.116, 5.313, 25.813], [3.864, 1.212, 25.387], [9.11, 2.506, 25.758], [3.863, 4.989, 23.998], [5.611, 7.755, 25.76], [9.113, 3.877, 24.286], [9.409, 5.113, 15.115], [7.364, 1.212, 25.385], [3.862, 10.239, 23.998], [0.884, 0.465, 17.018], [2.807, 6.248, 21.267], [5.612, 9.127, 24.287], [3.837, 2.808, 21.511], [7.359, 2.465, 23.801], [3.28, 3.568, 19.793], [9.209, 6.979, 19.307], [9.114, 5.314, 25.812], [9.14, 9.045, 22.254], [7.364, 4.992, 23.996], [0.05, 10.44, 14.448], [3.998, 0.147, 18.25], [2.068, 3.641, 22.215], [8.545, 1.87, 14.588], [8.757, 0.185, 16.674], [7.219, 2.759, 20.255], [5.193, 6.702, 18.34], [1.253, 6.437, 14.327], [4.395, 9.927, 16.748], [7.18, 10.438, 21.076], [5.147, 5.479, 14.088], [2.022, 9.313, 18.802], [5.025, 5.574, 16.407], [5.48, 8.594, 17.038], [5.929, 0.603, 12.842], [7.4, 8.085, 19.588], [6.076, 6.404, 21.763], [9.41, 7.878, 14.971], [8.25, 6.664, 17.185], [10.056, 8.535, 17.642], [1.16, 4.685, 15.341], [8.889, 0.291, 15.014], [0.476, 9.882, 18.237], [8.521, 6.548, 15.475], [10.184, 0.312, 19.46], [5.605, 3.701, 22.096], [7.496, 9.781, 14.449], [1.956, 8.838, 13.571], [4.4, 1.839, 13.672]]}, "structure_after_r2SCAN": {"cell_angstrom": [10.5, 10.5, 31.0], "elements": "Si O O Si Si O O O O Si O O O Si O Si O Si O O O O Si O Si Si Si Si O O Si O O O Si Si Si Si O O O O Si O O O Si O O O O O O O O Si O O O O O O O O O Si O Si O Si O Si O O O Hf O O Hf O Hf Hf Hf O O Hf Hf O Hf O O O Hf O Hf O O O O O Hf Hf O O Hf O Hf O O O O O O Hf Hf O O Hf O O O O O Hf O Hf O O O Hf O Hf O O O Hf Hf O O Hf O O O O O O O O O Yb O Tc O Yb O O O O O O O O O Yb Tc Tc Tc O O O O Yb", "tags": "0111101011101010110111000111001100110100100001010011111111011110001000012122112121212112222112111121222122111121111221221211222222122112121121211111111111111111111111111111", "positions_angstrom": [[6.169, 8.598, 8.568], [0.555, 10.489, 11.912], [9.707, 3.238, 9.564], [9.698, 10.095, 11.126], [9.848, 4.114, 18.562], [3.147, 6.063, 6.809], [2.327, 4.899, 11.09], [7.966, 6.501, 6.065], [5.577, 7.995, 9.972], [6.947, 9.947, 12.853], [0.408, 4.686, 17.458], [3.481, 0.656, 8.228], [8.155, 4.256, 11.365], [1.668, 5.991, 7.499], [6.349, 8.503, 12.429], [1.436, 3.488, 6.2], [5.1, 0.817, 15.638], [1.439, 10.412, 13.312], [7.749, 8.847, 8.759], [1.983, 3.897, 13.733], [4.942, 1.324, 10.226], [1.689, 7.289, 11.656], [9.06, 3.06, 6.545], [9.16, 4.525, 7.19], [2.323, 1.757, 8.416], [9.738, 4.148, 10.885], [6.526, 4.351, 11.622], [1.459, 6.168, 10.534], [2.502, 4.258, 5.187], [5.231, 5.897, 5.409], [8.786, 7.842, 9.5], [8.712, 3.157, 17.905], [0.892, 1.212, 8.938], [1.892, 6.64, 8.979], [6.445, 7.422, 11.233], [1.942, 3.723, 12.168], [6.396, 6.218, 6.553], [2.229, 7.375, 13.24], [6.425, 4.864, 7.49], [9.197, 1.808, 7.579], [5.288, 3.319, 17.4], [5.918, 7.503, 7.408], [6.14, 3.351, 6.913], [2.119, 2.193, 6.864], [5.834, 2.175, 7.983], [3.07, 2.922, 9.306], [3.899, 4.96, 5.836], [3.738, 6.83, 13.373], [10.445, 3.09, 5.605], [4.702, 3.563, 6.164], [2.507, 1.03, 13.623], [3.349, 2.783, 11.848], [10.398, 5.612, 10.571], [0.354, 3.364, 11.822], [4.431, 3.806, 14.964], [4.232, 2.788, 10.454], [5.482, 3.837, 10.449], [9.163, 0.723, 10.092], [7.493, 2.953, 6.03], [6.004, 3.742, 13.004], [7.951, 7.164, 10.71], [9.924, 8.741, 10.231], [7.154, 6.65, 14.546], [9.209, 6.753, 8.397], [0.376, 6.528, 6.578], [5.028, 0.92, 8.647], [8.45, 10.032, 12.179], [9.854, 1.72, 9.061], [5.696, 10.062, 8.147], [9.309, 6.097, 6.948], [1.32, 4.409, 7.56], [4.463, 4.326, 16.504], [7.544, 10.62, 24.03], [3.413, 6.514, 18.724], [2.29, 2.885, 25.796], [5.795, 4.256, 24.32], [6.065, 5.956, 11.833], [2.28, 9.223, 21.927], [4.046, 6.84, 25.423], [0.323, 8.698, 20.24], [2.294, 4.255, 24.323], [4.551, 7.635, 21.926], [9.294, 9.507, 24.323], [4.514, 8.537, 20.043], [5.797, 5.695, 25.846], [7.651, 8.517, 21.664], [2.251, 7.808, 20.119], [7.543, 8.095, 23.839], [0.546, 6.842, 25.423], [0.541, 8.094, 23.838], [9.294, 8.136, 25.796], [5.751, 9.306, 22.21], [0.591, 10.3, 21.583], [5.796, 0.445, 25.846], [2.201, 4.911, 18.802], [2.873, 4.487, 16.896], [6.418, 5.067, 19.343], [9.747, 1.447, 21.898], [2.291, 8.135, 25.798], [3.245, 9.403, 16.087], [2.293, 9.506, 24.324], [7.546, 6.841, 25.422], [4.039, 8.094, 23.84], [6.466, 1.128, 18.746], [0.544, 1.592, 25.421], [0.544, 10.619, 24.032], [0.564, 3.05, 21.684], [9.01, 5.282, 19.355], [4.8, 1.439, 21.108], [0.938, 6.428, 19.445], [0.54, 2.843, 23.836], [0.449, 3.588, 19.685], [8.809, 6.793, 21.345], [7.895, 1.884, 21.993], [7.47, 5.102, 21.109], [9.294, 0.445, 25.846], [4.038, 2.843, 23.837], [5.589, 10.504, 20.135], [0.546, 5.371, 24.033], [2.295, 0.444, 25.847], [1.748, 1.487, 21.51], [5.792, 2.886, 25.792], [9.111, 3.992, 22.174], [6.838, 3.028, 18.6], [2.297, 5.693, 25.848], [4.045, 1.592, 25.421], [9.291, 2.886, 25.792], [4.044, 5.37, 24.033], [5.792, 8.136, 25.794], [9.294, 4.257, 24.32], [9.503, 5.296, 15.189], [7.545, 1.593, 25.419], [4.044, 10.619, 24.033], [0.894, 0.465, 16.946], [3.026, 6.576, 21.409], [5.794, 9.507, 24.322], [3.984, 3.166, 21.613], [7.54, 2.846, 23.836], [3.416, 3.786, 19.839], [9.458, 7.257, 19.512], [9.295, 5.695, 25.846], [9.33, 9.42, 22.285], [7.545, 5.372, 24.03], [0.09, 10.507, 14.411], [4.077, 0.327, 18.28], [2.229, 4.027, 22.262], [8.573, 1.87, 14.323], [8.804, 0.499, 16.566], [7.47, 3.049, 20.507], [5.503, 6.852, 18.462], [1.309, 6.627, 14.327], [4.571, 10.124, 16.8], [7.383, 10.683, 21.08], [5.229, 5.623, 14.08], [2.144, 9.193, 18.48], [5.172, 5.809, 16.416], [5.691, 8.84, 17.172], [5.947, 0.659, 12.854], [7.599, 8.239, 19.635], [6.267, 6.736, 21.653], [9.464, 8.065, 15.208], [8.148, 6.711, 17.208], [9.911, 8.766, 17.842], [1.25, 4.903, 15.398], [8.921, 0.365, 14.926], [0.605, 9.973, 18.261], [8.562, 6.692, 15.545], [10.669, 0.586, 19.52], [5.732, 4.119, 22.16], [7.519, 9.83, 14.459], [2.085, 8.975, 13.493], [4.475, 1.966, 13.771]]}, "run_times": ["melt and quench of 2 cells with the learned potential PET-MAD, 64 runs (172 atoms): 3,918 to 6,129 s each on 4 vCPUs (AMD EPYC).", "r²SCAN relaxation in VASP, 125 runs (172 atoms): 1,512 to 23,569 s each on 16 vCPUs (AMD EPYC, Intel Xeon).", "HSE06 single point in VASP, 4 runs (172 atoms): 1,584 to 2,868 s each on 16 vCPUs (AMD EPYC).", "r²SCAN relaxation in VASP, with no result as it passed its time limit, 2 runs: 24,004 s each on 16 vCPUs (AMD EPYC)."]}